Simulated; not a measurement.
{"title": "On amorphous HfOF₂, one Hf atom takes 2 PMe₃", "sort": "ligand addition", "process": "A model of a step in thermal atomic layer etching. Materials and reagents are varied systematically, so this pair needn't be a known or workable etch.", "surface": "amorphous HfOF₂. The reacting atom is one of the top Hf atoms, chosen for its bonds to F. As prepared it has 6 F as neighbours, of which 1 F is terminal. But the starting surface here is a rebuilt form that a search found, 0.24 eV below the prepared one in r²SCAN+rVV10, in which the Hf atom has moved 2.1 Å and has 6 F and 1 O as neighbours.", "notation": "Each energy is that of its equation's right side less the left, so it's negative where energy is released. What isn't in square brackets is a gas. PMe₃ is trimethylphosphine.", "series": [{"series": "On fluorides and fluorinated surfaces, a metal atom takes 2 PMe₃", "what_changes": "the surface", "here": "amorphous HfOF₂"}, {"series": "On amorphous HfOF₂, one Hf atom takes 2 of a neutral base", "what_changes": "the ligand", "here": "PMe₃"}, {"series": "On amorphous HfOF₂, one Hf atom takes one PMe₃ after another", "what_changes": "their number", "here": 2}], "method": {"slab": "The slab is the lowest of 16 melts that were quenched within about 25 ps by the learned potential PET-MAD with D3(BJ). Both its sides were relaxed in r²SCAN+rVV10 before its lowest atoms were held. For this record DFT relaxed all but the 36 held atoms of the slab's 104 (Hf₂₆O₂₆F₅₂), in a periodic cell of 11.80 by 11.80 Å at 90° (1.39 nm²) that is 32.5 Å high.", "dft": "Plane-wave PAW DFT in our DFT code, with a cutoff of 570 eV (around which the plane waves fade out), the Γ point alone, Gaussian smearing of 0.02 eV and a dipole correction. Each gas is one molecule in a box, at the same cutoff. Structures were converged on r²SCAN+rVV10's own forces, to 0.03 eV/Å unless a doubt says otherwise, by our optimiser, in which a learned potential only chooses the next point. Each energy is then a single point with a search for lower electronic states, magnetic ones included. The values in HSE06-D3(BJ), rev-vdW-DF2, RPBE and ωB97M-V are such single points on r²SCAN+rVV10's structures, and not those methods' own minima or saddles. RPBE has no dispersion term, so can put a state that dispersion binds, as it does a large adsorbed molecule, far too high.", "search": "Each changed surface was searched with the potential PET-MAD-S 1.6, learned from r²SCAN without spin, with D3(BJ) added, in 144 to 624 relaxations from random starts, short hot dynamics, ligands placed anew and hops of anions. Only forms in which every ligand is whole and bonded to the reacting atom, and no other metal atom has moved by over 1.6 Å, were counted. Those counts include a deeper search, from new starts and with more moves of anions, for the surface with 2 PMe₃ on its Hf atom and the surface without its Hf atom and 4 F. The vacancy was also searched without the limit on moves, which gained 0.1 eV at most. More starts were then made from these states' forms and their relatives' (with other ligands, or more or fewer, on this slab or a like one), and most were first relaxed and ranked with a second learned potential. Such a start led DFT to the given form of [the starting surface], [the surface with 1 PMe₃ on its Hf atom] and [the surface with 2 PMe₃ on its Hf atom]. This record's counts and times leave out that ranking, and the starts that weren't kept. Molecules' shapes and spins were searched with the learned potential OrbMol-v2. DFT relaxed the lowest one or few of each, and its own lowest is given. A lower form may exist."}, "known_errors": ["This sort of step hasn't been checked against measurements on surfaces.", "A search with twice the effort and another seed led DFT to a form of one of the changed surfaces over 0.1 eV lower in 11 of 46 repeated cases (by up to 1.33 eV). Those repeats were made without any deeper search. On halides, slabs with 1.5 to 2.1 times the atoms changed 12 cases' energies by 0.076 eV on average (2.1% of their mean size), and by at most 0.22. VASP, on the same structures and where it found the same total moments, changed 26 cases' energies by 0.035 eV on average (1.3% of their mean size), and by at most 0.18. A finer k-mesh changed 24 cases' energies by 0.007 eV on average (0.2% of their mean size), and by at most 0.08.", "With two or more ligands on the atom, one search alone can miss a far lower form. ", "Molecules and crystals passed our check of the changes between like cases, against measured or tabulated enthalpies, which include the vibrations that these energies lack. r²SCAN+rVV10's mean errors, with their shares of the enthalpies' mean size, were 0.17 eV (5%) for 19 sublimations of halides, 0.10 eV (9%) for 13 gaseous dimers and adducts, 0.31 eV (33%) for 9 gas reactions that each exchange two to four F for Cl (half of it from InF₃ alone) and 0.33 eV (35%) for 4 reactions that form gaseous acetylacetonates. In the first two groups its values mostly lie above the enthalpies. On r²SCAN+rVV10's structures the four shares were 4, 8, 50 and 52% in HSE06-D3(BJ); 11, 10, 39 and 46% in rev-vdW-DF2; 43, 42, 41 and 53% in RPBE; 4, 5, 35 and 24% in ωB97M-V.", "Energies are electronic ones, extrapolated to no smearing, with no zero-point, thermal or entropy terms and no spin–orbit coupling. They hold for this slab and coverage, and the slab's size wasn't varied for this case.", "These are differences between minima. No barrier was calculated, nor any decomposition of the ligands, and each gas is the one written molecule, though some would condense or form larger ones."], "doubts": ["An amorphous surface has many unlike sites, and this is one site of one small model."], "values": [{"quantity": "energy to take up the last ligand", "definition": "[the surface with 1 PMe₃ on its Hf atom] + PMe₃ → [the surface with 2 PMe₃ on its Hf atom]", "eV": {"r²SCAN+rVV10": -0.95, "HSE06-D3(BJ)": -1.04, "rev-vdW-DF2": -0.8, "ωB97M-V": -0.98}}, {"quantity": "energy for the atom to leave with its ligands", "definition": "[the surface with 2 PMe₃ on its Hf atom] → [the surface without its Hf atom and 4 F] + HfF₄(PMe₃)₂", "eV": {"r²SCAN+rVV10": 3.79, "HSE06-D3(BJ)": 3.39, "rev-vdW-DF2": 2.74, "RPBE": -0.4, "ωB97M-V": 3.9}, "agreement": "The 4 methods with dispersion agree on the sign, and span 1.16 eV, or 31% of r²SCAN+rVV10's value. RPBE, without dispersion, has the opposite sign to r²SCAN+rVV10."}, {"quantity": "energy for the atom to leave as its plain halide", "definition": "[the starting surface] → [the surface without its Hf atom and 4 F] + HfF₄", "eV": {"r²SCAN+rVV10": 3.19, "HSE06-D3(BJ)": 2.64, "rev-vdW-DF2": 2.25, "ωB97M-V": 3.29}}, {"quantity": "energy of the whole removal from this site", "definition": "[the starting surface] + 2 PMe₃ → [the surface without its Hf atom and 4 F] + HfF₄(PMe₃)₂", "eV": {"r²SCAN+rVV10": 1.41, "HSE06-D3(BJ)": 0.91, "rev-vdW-DF2": 0.74, "ωB97M-V": 1.6}}], "notes": ["With 1 PMe₃, 1 of the surface's own F has gone to a new site, and that state's energy includes this, on which the methods can differ much.", "In the search for the surface with 2 PMe₃ on its Hf atom, the learned potential met a form 0.42 eV below the given one, in which a ligand was no longer bonded to the reacting atom, and which DFT didn't calculate. That form was passed over, so the state may be metastable.", "With 2 PMe₃, 1 of the surface's own F has gone to a new site, and that state's energy includes this, on which the methods can differ much."], "states": {"about": "All of these are r²SCAN+rVV10's, unless a key names another method. An atom's number is its place in the cell, and a bonded neighbour is any atom within about 1.3 times the sum of the covalent radii. A slab's gap and edges are those of the whole thin slab at its k-points, surface states and underside included, so they aren't the material's own. Where a molecule has no bound empty level, its LUMO is a state of its box. The dipole is the whole cell's, and is positive where its positive end is on top. Numbers differ from state to state. Positions are those of the reacting atom, its ligands and their bonded neighbours, or of the atoms around a vacancy, with the vacuum along +z.", "each": [{"state": "the starting surface", "formula": "Hf₂₆O₂₆F₅₂", "other_starts_relaxed_by_dft_lie_higher_by_eV": [0.24], "bonded_neighbours_Å": {"Hf59": "F48 1.88, F13 2.02, F25 2.12, F28 2.12, F46 2.13, F42 2.18, O89 2.20"}, "bonds_that_tie_it_to_the_surface_Å": {"Hf59": [2.02, 2.12, 2.12, 2.13, 2.18, 2.2]}, "bader_charges_e": {"Hf59": 2.86}, "gap_eV": {"r²SCAN+rVV10": 4.99, "HSE06-D3(BJ)": 6.2}, "band_edges_from_the_vacuum_eV": {"r²SCAN+rVV10": {"highest_filled": -8.75, "lowest_empty": -3.75}, "HSE06-D3(BJ)": {"highest_filled": -9.54, "lowest_empty": -3.34}}, "dipole_e_Å": -0.16, "positions_Å": "F13 4.50 -0.51 15.27; F25 7.27 -3.07 15.65; F28 6.74 0.88 15.06; F42 4.94 -2.58 16.37; F46 8.11 -1.32 14.35; F48 6.92 -0.79 17.37; Hf59 6.40 -1.14 15.60; O89 5.67 -2.30 13.86"}, {"state": "the surface with 1 PMe₃ on its Hf atom", "formula": "Hf₂₆PC₃H₉O₂₆F₅₂", "other_starts_relaxed_by_dft_lie_higher_by_eV": [0.37, 0.37, 0.53, 0.53], "bonded_neighbours_Å": {"Hf59": "F13 2.00, F28 2.07, F46 2.08, F25 2.14, F48 2.20, F51 2.63, O89 2.05, P105 2.72"}, "bonds_that_tie_it_to_the_surface_Å": {"Hf59": [2.0, 2.05, 2.07, 2.08, 2.14, 2.2, 2.63]}, "ligands'_bonds_to_metal_atoms_Å": ["PMe₃: P105–Hf59 2.72"], "rise_from_its_starting_place_Å": -0.29, "bader_charges_e": {"Hf59": 2.74, "P105": 1.66, "sum over the ligands": 0.25}, "gap_eV": {"r²SCAN+rVV10": 4.86, "HSE06-D3(BJ)": 5.96}, "dipole_e_Å": 1.09}, {"state": "the surface with 2 PMe₃ on its Hf atom", "formula": "Hf₂₆P₂C₆H₁₈O₂₆F₅₂", "other_starts_relaxed_by_dft_lie_higher_by_eV": [0.1, 0.45, 0.52, 0.56, 0.67, 0.7], "bonded_neighbours_Å": {"Hf59": "F13 2.07, F28 2.09, F48 2.13, F46 2.14, F25 2.17, O89 2.12, P118 2.82, P105 2.87"}, "bonds_that_tie_it_to_the_surface_Å": {"Hf59": [2.07, 2.09, 2.12, 2.13, 2.14, 2.17]}, "ligands'_bonds_to_metal_atoms_Å": ["PMe₃: P105–Hf59 2.87", "PMe₃: P118–Hf59 2.82"], "rise_from_its_starting_place_Å": 0.04, "bader_charges_e": {"Hf59": 2.69, "P105": 1.65, "P118": 1.64, "sum over the ligands": 0.41}, "gap_eV": {"r²SCAN+rVV10": 4.38, "HSE06-D3(BJ)": 5.32}, "band_edges_from_the_vacuum_eV": {"r²SCAN+rVV10": {"highest_filled": -6.25, "lowest_empty": -1.87}, "HSE06-D3(BJ)": {"highest_filled": -6.8, "lowest_empty": -1.47}}, "dipole_e_Å": 1.52, "positions_Å": "F13 4.39 -0.54 15.16; F25 7.02 -3.24 15.58; F28 6.72 0.79 15.08; F46 8.13 -1.41 14.55; F48 4.84 -2.51 16.45; Hf59 6.30 -1.18 15.64; O89 5.67 -2.20 13.89; P105 5.16 0.36 17.76; C106 4.07 -0.65 18.81; C107 4.00 1.64 17.19; C108 6.17 1.36 18.93; H109 3.26 -1.02 18.18; H110 3.65 -0.04 19.61; H111 4.59 -1.51 19.23; H112 3.42 1.99 18.04; H113 4.54 2.47 16.75; H114 3.33 1.21 16.44; H115 6.83 0.75 19.53; H116 6.76 2.07 18.35; H117 5.51 1.92 19.59; P118 7.98 -1.80 17.81; C119 8.86 -3.37 17.55; C120 9.27 -0.57 18.18; C121 7.22 -2.16 19.44; H122 9.37 -3.38 16.59; H123 8.14 -4.18 17.55; H124 9.60 -3.50 18.34; H125 9.94 -0.95 18.96; H126 8.81 0.36 18.51; H127 9.85 -0.37 17.29; H128 8.00 -2.52 20.11; H129 6.48 -2.95 19.31; H130 6.75 -1.29 19.88"}, {"state": "PMe₃", "formula": "PC₃H₉", "bader_charges_e": {"P1": 1.6}}, {"state": "the surface without its Hf atom and 4 F", "formula": "Hf₂₅O₂₆F₄₈", "other_starts_relaxed_by_dft_lie_higher_by_eV": [0.02, 0.18, 0.25, 0.31], "bonded_neighbours_Å": {"O84": "Hf52 2.00, Hf49 2.10, Hf50 2.25", "F23": "Hf49 1.91", "Hf52": "F45 1.90, F11 2.25, O84 2.00, O91 2.01, O81 2.18, O86 2.30", "F26": "Hf61 1.88", "Hf49": "F23 1.91, F5 2.12, O99 2.01, O85 2.07, O84 2.10, O98 2.19", "Hf61": "F26 1.88, F47 2.04, F34 2.06, F6 2.07, F33 2.09, F9 2.13, F17 2.20", "F44": "Hf70 1.89", "Hf54": "O81 2.01, O96 2.01, O99 2.02, O94 2.08, F24 2.04, F36 2.16"}, "gap_eV": {"r²SCAN+rVV10": 5.14, "HSE06-D3(BJ)": 6.32}, "dipole_e_Å": -0.27, "positions_Å": "F23 4.69 -2.60 16.43; F26 7.35 1.70 15.04; F44 -0.54 -2.48 16.90; Hf49 3.75 -2.59 14.77; Hf52 7.45 -3.10 13.52; Hf54 4.78 -5.40 12.50; Hf61 6.44 1.83 13.40; O84 5.61 -2.37 13.82"}, {"state": "HfF₄(PMe₃)₂", "formula": "HfP₂C₆H₁₈F₄", "bonded_neighbours_Å": {"Hf1": "F4 1.92, F5 1.92, F2 1.96, F3 1.96, P6 2.82, P19 2.82"}, "bader_charges_e": {"Hf1": 2.71, "F2": -0.76, "F3": -0.76, "F4": -0.73, "F5": -0.73, "P6": 1.66, "P19": 1.66}, "homo_lumo_gap_eV": {"r²SCAN+rVV10": 5.17, "HSE06-D3(BJ)": 6.05}, "positions_Å": "Hf1 10.52 8.32 10.66; F2 9.21 6.86 10.71; F3 10.96 10.17 10.22; F4 11.05 8.31 12.51; F5 11.93 7.44 9.70; P6 8.31 9.80 11.62; C7 8.81 10.58 13.19; C8 6.75 8.95 12.04; C9 7.78 11.23 10.62; H10 9.09 9.81 13.90; H11 8.01 11.20 13.60; H12 9.69 11.20 13.01; H13 6.04 9.63 12.51; H14 6.97 8.13 12.72; H15 6.32 8.53 11.14; H16 7.31 10.89 9.70; H17 7.08 11.86 11.17; H18 8.67 11.80 10.35; P19 9.27 8.42 8.13; C20 7.49 8.04 8.07; C21 9.43 9.91 7.09; C22 9.99 7.10 7.10; H23 6.92 8.85 8.52; H24 7.32 7.13 8.65; H25 7.14 7.90 7.04; H26 9.01 9.76 6.09; H27 10.49 10.16 7.00; H28 8.93 10.75 7.57; H29 9.52 7.06 6.11; H30 9.85 6.15 7.61; H31 11.06 7.27 7.00"}, {"state": "HfF₄", "formula": "HfF₄", "bonded_neighbours_Å": {"Hf1": "F5 1.89, F2 1.89, F4 1.89, F3 1.89"}, "bader_charges_e": {"Hf1": 2.78, "F5": -0.69}}]}, "run_times": ["r²SCAN+rVV10 relaxation in our DFT code, with the learned potential PET-MAD choosing the steps, 26 runs (99 to 130 atoms): 48 to 568 s each on 16 vCPUs (AMD EPYC, AMD EPYC 9755, Intel Xeon, Intel Xeon 6975P-C).", "r²SCAN+rVV10 single point in our DFT code, with a search for lower electronic states, 26 runs (99 to 130 atoms): 113 to 508 s each on 16 vCPUs (AMD EPYC, AMD EPYC 9755, Intel Xeon, Intel Xeon 6975P-C).", "search for low forms with the learned potential PET-MAD and D3(BJ), 7 runs (99 to 130 atoms): 1,122 to 4,595 s each on 16 vCPUs (AMD EPYC, Intel Xeon).", "search for low forms with the learned potential PET-MAD and D3(BJ) (104 atoms): 1,740 s on 32 vCPUs (AMD EPYC).", "rev-vdW-DF2 single point in our DFT code, with a search for lower electronic states, 5 runs (99 to 130 atoms): 53 to 190 s each on 16 vCPUs (AMD EPYC, AMD EPYC 9755).", "RPBE single point in our DFT code, with a search for lower electronic states, 5 runs (99 to 130 atoms): 50 to 140 s each on 16 vCPUs (AMD EPYC, AMD EPYC 9755, Intel Xeon).", "HSE06-D3(BJ) single point in our DFT code, with a search for lower electronic states, 3 runs (104 to 130 atoms): 24 to 28 s each on one H100.", "ωB97M-V single point in our DFT code, with a search for lower electronic states, 3 runs (104 to 130 atoms): 55 to 84 s each on one H100.", "search for a molecule's low forms with the learned potential OrbMol-v2, 3 runs (5 to 31 atoms): 16 to 70 s each on 8 vCPUs (AMD EPYC, Intel Xeon).", "r²SCAN+rVV10 relaxation of a molecule in our DFT code, with the learned potential OrbMol-v2 choosing the steps, 3 runs (5 to 31 atoms): 21 to 67 s each on 16 vCPUs (AMD EPYC).", "r²SCAN+rVV10 single point of a molecule in our DFT code, with a search for lower electronic states, 2 runs (5 to 13 atoms): 38 to 57 s each on 8 vCPUs (AMD EPYC).", "rev-vdW-DF2 single point of a molecule in our DFT code, with a search for lower electronic states, 2 runs (5 to 13 atoms): 22 s each on 8 vCPUs (AMD EPYC).", "RPBE single point of a molecule in our DFT code, with a search for lower electronic states, 2 runs (5 to 13 atoms): 11 to 13 s each on 8 vCPUs (AMD EPYC).", "HSE06-D3(BJ) single point of a molecule in our DFT code, with a search for lower electronic states (13 atoms): 32 s on 8 vCPUs (AMD EPYC).", "ωB97M-V single point of a molecule in our DFT code, with a search for lower electronic states (13 atoms): 83 s on 8 vCPUs (AMD EPYC).", "HSE06-D3(BJ) single point in our DFT code, with a search for lower electronic states, 2 runs (99 atoms): 599 to 848 s each on 16 vCPUs (AMD EPYC, Intel Xeon).", "ωB97M-V single point in our DFT code, with a search for lower electronic states, 2 runs (99 atoms): 1,665 to 1,842 s each on 16 vCPUs (AMD EPYC).", "r²SCAN+rVV10 single point of a molecule in our DFT code, with a search for lower electronic states (31 atoms): 134 s on 16 vCPUs (AMD EPYC).", "rev-vdW-DF2 single point of a molecule in our DFT code, with a search for lower electronic states (31 atoms): 42 s on 16 vCPUs (AMD EPYC).", "RPBE single point of a molecule in our DFT code, with a search for lower electronic states (31 atoms): 41 s on 16 vCPUs (AMD EPYC).", "HSE06-D3(BJ) single point of a molecule in our DFT code, with a search for lower electronic states, 2 runs (5 to 31 atoms): 11 to 16 s each on one H200.", "ωB97M-V single point of a molecule in our DFT code, with a search for lower electronic states (31 atoms): 53 s on one H200.", "ωB97M-V single point of a molecule in our DFT code, with a search for lower electronic states (5 atoms): 17 s on one H100."]}